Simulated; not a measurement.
{"formula": "C9H12Cu2N8O3", "space_group": "P-1", "property": "band gap", "method": {"name": "HSE06, without phonons or spin–orbit coupling", "program": "dft", "known_error": "In our tests on nine magnetic oxides of copper, HSE06's gap was always wider than the measured one, by 1.4 eV on average."}, "notes": ["The least direct gap is taken within one spin.", "Excitations within a partly filled d shell can absorb light far below this gap.", "Coordinates of k are in the reciprocal axes of the conventional cell.", "The remaining notes are on the crystal's structure and ground state.", "r²SCAN binds monovalent Cu in oxides too weakly against divalent Cu and the metal, by about 0.1 eV for each Cu atom in our test against measurement. So it makes Cu₂O unstable against CuO and Cu, though the real one is stable.", "r²SCAN+rVV10 can choose the wrong magnetic order, or give one to a crystal that really has none."], "values": {"band_gap_eV": 3.94, "gap_type": "between opposite spins", "valence_top_at": "zone-boundary point k = (0.5, 0.5, 0.5)", "conduction_bottom_at": "zone-boundary point k = (0.5, 0, 0)", "least_direct_gap_eV": 3.98, "least_direct_gap_at": "Γ", "sizes_of_the_largest_moments_within_atomic_spheres_μB": {"Cu": 0.74}}, "structure": {"cell": {"a": 7.957, "b": 8.503, "c": 10.562, "alpha": 75.62, "beta": 77.94, "gamma": 76.3}, "sites": [["Cu", "2i", 0.0175, 0.1275, 0.3394], ["Cu", "2i", 0.4193, 0.9771, 0.1619], ["C", "2i", -0.002, 0.7585, 0.1411], ["C", "2i", 0.0866, 0.8662, 0.1873], ["C", "2i", 0.1663, 0.577, 0.8846], ["C", "2i", 0.2061, 0.3654, 0.3428], ["C", "2i", 0.3249, 0.8191, 0.4768], ["C", "2i", 0.342, 0.2132, 0.3186], ["C", "2i", 0.3411, 0.318, 0.9318], ["C", "2i", 0.427, 0.3485, 0.6075], ["C", "2i", 0.5039, 0.2524, 0.2226], ["O", "2i", 0.0097, 0.9199, 0.2903], ["O", "2i", 0.2298, 0.897, 0.1179], ["O", "2i", 0.261, 0.1203, 0.2635], ["N", "2i", 0.0487, 0.3054, 0.4214], ["N", "2i", 0.0746, 0.6943, 0.8343], ["N", "2i", 0.2151, 0.8799, 0.5528], ["N", "2i", 0.2699, 0.462, 0.953], ["N", "2i", 0.3013, 0.4527, 0.6114], ["N", "2i", 0.4122, 0.1809, 0.9289], ["N", "2i", 0.3989, 0.9029, 0.8189], ["N", "2i", 0.4397, 0.7739, 0.3809], ["H", "2i", 0.0623, 0.6046, 0.5828], ["H", "2i", 0.0623, 0.256, 0.5181], ["H", "2i", 0.0999, 0.2911, 0.7803], ["H", "2i", 0.0668, 0.1667, 0.942], ["H", "2i", 0.0942, 0.6592, 0.1044], ["H", "2i", 0.1718, 0.4368, 0.2475], ["H", "2i", 0.2527, 0.4425, 0.3917], ["H", "2i", 0.3188, 0.9703, 0.7524], ["H", "2i", 0.3212, 0.8795, 0.9089], ["H", "2i", 0.3803, 0.1396, 0.414], ["H", "2i", 0.415, 0.6962, 0.7329], ["H", "2i", 0.4652, 0.3416, 0.1348]], "relaxed_in": "r²SCAN+rVV10", "starting_structure": "a measured one from the Crystallography Open Database"}, "ground_state": {"method": "r²SCAN+rVV10", "program": "dft", "energy_above_hull_meV_per_atom": 250, "band_gap_eV": 1.7, "magnetic_order": "ferrimagnetic"}, "notes_on_the_results": {"notes": ["The valence top is in the spin of the positive moments, and the conduction bottom in the other.", "The remaining notes are on the crystal's structure and ground state.", "Its volume ends 8% smaller than in the measured structure from which it began. The calculation leaves out thermal and zero-point expansion.", "Its opposed Cu moments are equal, as in an antiferromagnet, and it counts as ferrimagnetic only because no symmetry relates their sites."]}, "run_times": {"this_property": ["HSE06 single point with band energies (68 atoms, 12 k-points, bands at 7 k-points, spin-polarised): 72 s on 32 vCPUs (AMD EPYC)."]}}